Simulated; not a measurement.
{"formula": "Mg5Ag6Ga", "space_group": "Immm", "property": "orbital make-up of the electronic states", "method": {"name": "r²SCAN, with Löwdin's projections of the states", "program": "our DFT code", "known_error": "In our tests on 61 crystals, our DFT code and VASP agreed within 0.05 eV on a centre and 1 point on a share nine times in ten, but another choice of orbitals often changes a share by 10 to 60% of itself, and typically moves a centre by 0.1 eV, or by 0.3 for an early metal's d and 0.7 for a metal's p."}, "notes": ["Our DFT code projects the states on free atoms' orbitals, made orthogonal by Löwdin's method, and our own script averages over energy, so counts and shares are approximate.", "A shell's centre is the mean energy of the middle 80% of its filled states, over all its element's atoms, and its marks are the means around their 10% and 90% points. Its count includes its share of the bonds, so a formally empty shell has one too.", "Energies are from the Fermi level, and states are counted down to −12 eV, or −17 for Ga 4s and Ga 4p. A shell may have gaps between its marks, so its centre is a mean and needn't be a level. Weight in a distant band can pull a mark far out, and the centre too.", "Densities of states are of both spins, and are converged to about 5%, except beside narrow peaks and in dips. Those at the Fermi level are averaged over about 0.1 eV, so beside a steep edge they take in its tail."], "caution": "Some of these results are doubtful; see the notes after them.", "values": {"filled_shells": {"Ag 4d": {"electrons_per_atom": 9.9, "centre_eV": -5.49, "lower_mark_eV": -6.2, "upper_mark_eV": -4.7}, "Ga 4s": {"electrons_per_atom": 1.5, "centre_eV": -6.55, "lower_mark_eV": -8.8, "upper_mark_eV": -1.5}, "Ga 4p": {"electrons_per_atom": 3.2, "centre_eV": -3.19, "lower_mark_eV": -6.5, "upper_mark_eV": -0.6}}, "states_at_the_fermi_level_per_eV_per_atom": 0.26, "mean_states_per_eV_per_atom_in_ranges_from_the_fermi_level": {"−1.5 to 0 eV": 0.29, "−0.3 to 0 eV": 0.25, "0 to 0.3 eV": 0.24, "0 to 1.5 eV": 0.24}, "shares_at_the_fermi_level_percent": {"Ga 4p": 14, "Ag 4d": 6, "Ga 4s": 3, "the rest": 77}, "states_at_the_fermi_level_per_eV_per_atom_of_its_element": {"Ag 4d": 0.03, "Ga 4s": 0.091, "Ga 4p": 0.44}}, "structure": {"cell": {"a": 4.61, "b": 6.666, "c": 13.811}, "sites": [["Mg", "2a", 0, 0, 0], ["Mg", "4i", 0, 0, 0.328], ["Mg", "4j", 0.5, 0, 0.1649], ["Ag", "4h", 0, 0.2377, 0.5], ["Ag", "8l", 0, 0.2566, 0.1629], ["Ga", "2d", 0.5, 0, 0.5]], "relaxed_in": "r²SCAN", "starting_structure": "a calculated one from the Alexandria database"}, "ground_state": {"method": "r²SCAN", "program": "our DFT code", "energy_above_hull_meV_per_atom": 3, "magnetic_order": "none"}, "notes_on_the_results": {"notes": ["Within 1.5 eV of the Fermi level the density of states, per eV and atom and averaged over about 0.1 eV, is highest (0.31) at −0.85 eV. Within 1.5 eV of the Fermi level it is lowest (0.22) at +0.50 eV.", "The rest of the states lies in shells that aren't named, such as most elements' outer s, or in no orbital, as between the atoms. At the Fermi level it is so large that the named shells are a poor description. Most metals' empty p shells aren't projected on, so their neighbours' counts and shares take in part of that weight."]}, "run_times": {"this_property": ["Our DFT code, r²SCAN single point with density of states (12 atoms, 8×8×8 k-mesh, 15×15×15 k-mesh for the density of states): 51 s on 16 vCPUs (AMD EPYC)."]}}